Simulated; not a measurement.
{"formula": "Mn5OF11", "space_group": "P1", "property": "magnetic ordering temperature, exchange couplings and magnons", "method": {"name": "r²SCAN+U (U = 1.7 eV on Mn) fit to collinear orders' energies, with a classical Monte Carlo", "program": "The DFT code and UppASD 6.0.2", "known_error": "On oxides and fluorides with a U it was mostly too low, and came within a quarter of the measured ordering temperature for 7 of 9 in our first test but only 1 of 11 in a second, where it gave 0.1 to 2 times the measured one, and it was far too high for a ferromagnetic iodide."}, "notes": ["These values belong to the calculated collinear order, which may well not be the real one, and another order would have others.", "The couplings are from the energies of collinear orders, with the relaxed crystal held. 30 runs were made, in cells of up to 34 atoms. The k-meshes have 45 to 90 points.", "The model leaves out anisotropy, which can hold a collinear order against a small gain.", "The Curie–Weiss temperature is much rougher than an ordering temperature, and can have the wrong sign where couplings compete.", "A coupling's neighbours are the number of such pairs that an atom of its first site has, on average.", "With a U the couplings and magnons may still be too strong. Classical spins order too low, which can hide that in the temperature.", "An element's sites are numbered as they come in the structure.", "The remaining notes are on the crystal's structure and ground state.", "In our tests on five chlorides and bromides, the gap in r²SCAN with a U was up to 1.5 eV too narrow. We have tested no fluoride, whose gap may be several eV too narrow.", "r²SCAN+U can choose the wrong magnetic order, or give one to a crystal that really has none."], "caution": "Some of these results are doubtful; see the notes after them.", "values": {"curie_temperature_K": null, "mean_field_temperature_K": null, "curie_weiss_temperature_K": 243, "model_keeps_the_order": false, "magnon_bandwidth_meV": null, "mean_spins_with_what_they_induce_μB": {"Mn1": 4.0, "Mn2": 5.0, "Mn3": 4.0, "Mn4": 5.0, "Mn5": 4.0}, "chief_couplings": [{"pair": "Mn1–Mn3", "distance_Å": 2.75, "neighbours": 1, "J_meV": 20.5}, {"pair": "Mn1–Mn3", "distance_Å": 3.65, "neighbours": 1, "J_meV": -5.7}, {"pair": "Mn1–Mn4", "distance_Å": 3.06, "neighbours": 1, "J_meV": 12.6}, {"pair": "Mn4–Mn5", "distance_Å": 3.67, "neighbours": 1, "J_meV": 9.2}, {"pair": "Mn4–Mn5", "distance_Å": 3.78, "neighbours": 1, "J_meV": 11.3}, {"pair": "Mn4–Mn5", "distance_Å": 4.02, "neighbours": 1, "J_meV": -5.9}, {"pair": "Mn3–Mn4", "distance_Å": 3.68, "neighbours": 1, "J_meV": 39.5}, {"pair": "Mn3–Mn4", "distance_Å": 4.02, "neighbours": 1, "J_meV": 21.4}, {"pair": "Mn2–Mn5", "distance_Å": 3.68, "neighbours": 1, "J_meV": 9.4}, {"pair": "Mn2–Mn5", "distance_Å": 3.7, "neighbours": 1, "J_meV": -10.1}, {"pair": "Mn2–Mn5", "distance_Å": 3.72, "neighbours": 1, "J_meV": 19.5}, {"pair": "Mn2–Mn3", "distance_Å": 3.84, "neighbours": 1, "J_meV": 40.4}, {"pair": "Mn2–Mn3", "distance_Å": 4.25, "neighbours": 1, "J_meV": -5.4}]}, "structure": {"cell": {"a": 5.164, "b": 5.654, "c": 9.127, "alpha": 73.03, "beta": 89.53, "gamma": 64.33}, "sites": [["Mn", "1a", 0, 0, 0], ["Mn", "1a", -0.0021, 0.9557, 0.3659], ["Mn", "1a", 0.2903, 0.4325, 0.0861], ["Mn", "1a", 0.5174, 0.9143, 0.8202], ["Mn", "1a", 0.7289, 0.4563, 0.5807], ["O", "1a", 0.3752, 0.7366, 0.0128], ["F", "1a", -0.0192, 0.7602, 0.1903], ["F", "1a", 0.0573, 0.1987, 0.8057], ["F", "1a", 0.1046, 0.1922, 0.1423], ["F", "1a", 0.4184, 0.7095, 0.3999], ["F", "1a", 0.5067, 0.662, 0.7049], ["F", "1a", 0.5837, 0.1876, 0.9572], ["F", "1a", 0.5857, 0.1923, 0.6507], ["F", "1a", 0.5841, 0.2267, 0.2551], ["F", "1a", 0.9129, 0.684, 0.5366], ["F", "1a", 0.9516, 0.6728, 0.9218], ["F", "1a", 0.9838, 0.2261, 0.479]], "relaxed_in": "r²SCAN+U (U = 1.7 eV on Mn)", "starting_structure": "a calculated one from the Materials Project"}, "ground_state": {"method": "r²SCAN+U", "program": "dft", "energy_above_hull_meV_per_atom": 63, "magnetic_order": "ferromagnetic", "kind_of_order_is_decided_in_this_method": false}, "notes_on_the_results": {"notes": ["They are fitted to E = −Σ J e·e over pairs of unit vectors, so a positive J favours parallel spins. There are 19 couplings, out to 4.2 Å, which take in those of longer bonds. Of the couplings, 6 are too small to tell from none, and taken as none. The fit misses the energies by 1.8 meV per spin, where those energies span 61 meV per spin. So large a misfit could hide weak couplings that matter, so the results are rough.", "All of one atom's couplings add up to: Mn1 +27.4, Mn2 +53.7, Mn3 +111, Mn4 +88.0, Mn5 +33.3 meV.", "Cooled in UppASD, the model ends in a spiral with a period of about 14 Å, 4.5 meV per spin below this order. That gain is 12.5% of the cooled state's energy. In that state the Mn2–Mn5 pairs at 3.70 Å that are parallel in this order have a mean cosine of −0.52, and the Mn3–Mn4 pairs at 4.02 Å that are parallel in this order have a mean cosine of +0.46.", "In a classical Monte Carlo (UppASD) the cooled state orders at 96 K, against 325 K in mean field. Since that state isn't the collinear order that was calculated, neither of its temperatures is given as a value.", "With the same couplings, quantum spins that all had one S would have mean-field and Curie–Weiss temperatures (S + 1)/S times as large as these classical ones. But the model's moments differ in size, and if the real spins do too, no such factor holds.", "The remaining notes are on the crystal's structure and ground state.", "Learned potentials relaxed some other structures of this formula and put them higher, and DFT didn't calculate them, so one may still be lower.", "The magnetic order is undecided, since the lowest states are too close to rank with confidence."]}, "run_times": {"this_property": ["r²SCAN+U single point, 30 runs (spin-polarised): from 18 s (17 atoms, 90 k-points) to 69 s (34 atoms, 45 k-points) on 16 vCPUs, summing to 17 min.", "UppASD, classical Heisenberg Monte Carlo temperature scan with the model's ground state (5 spins and 13 couplings per cell, supercells of some thousands of spins): 77 s on 16 vCPUs (AMD EPYC).", "Together these used 4.8 vCPU-hours."]}}